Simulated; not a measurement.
{"formula": "AgGaTeS", "space_group": "Cc", "property": "spin–orbit splittings at the band edges", "method": {"name": "r²SCAN with spin–orbit coupling", "program": "dft", "known_error": "In our tests on 11 semiconductors with no atom heavier than tellurium, r²SCAN's split-off energies were typically 5% under the measured ones (in Carrier and Wei, arXiv:cond-mat/0403409), while its gaps are usually too narrow, and its spin splittings have had only one test against measurement (Sakano et al., arXiv:1205.3005)."}, "notes": ["The bands, and so the gap, were made self-consistent with spin–orbit coupling, with no atom moved.", "Coordinates of k are in the reciprocal axes of the conventional cell.", "The remaining notes are on the crystal's structure and ground state.", "r²SCAN+rVV10 puts Cu's and Ag's filled d levels too high, so such a compound's gap is typically 0.6 to 1.1 eV too narrow, and can close."], "caution": "Some of these results are doubtful; see the notes after them.", "values": {"r²SCAN_gap_without_the_coupling_eV": 1.11, "r²SCAN_gap_with_the_coupling_eV": 1.06, "valence_top_at": "near k = (0, 0.04, 0)", "conduction_bottom_at": "near k = (0.01, 0.01, 0.01)", "valence_spin_splitting_meV": 22, "valence_spin_splitting_coefficient_α_eV_Å": 0.56, "conduction_spin_splitting_meV": 10, "conduction_spin_splitting_coefficient_α_eV_Å": 0.53}, "structure": {"cell": {"a": 8.519, "b": 8.545, "c": 6.87, "beta": 125.84}, "sites": [["Ag", "4a", 0, 0.152, 0], ["Ga", "4a", 0.0377, 0.3894, 0.5004], ["Te", "4a", 0.1611, 0.1314, 0.7473], ["S", "4a", 0.1377, 0.3969, 0.253]], "relaxed_in": "r²SCAN+rVV10", "starting_structure": "a calculated one, made by putting other elements into a structure from the Materials Project or the Crystallography Open Database and relaxing it with the learned potential PET-OMat"}, "ground_state": {"method": "r²SCAN+rVV10", "program": "dft", "energy_above_hull_meV_per_atom": 27, "magnetic_order": "none"}, "notes_on_the_results": {"notes": ["Without the coupling, the valence edge at Γ has three levels within 393 meV. With it, the second pair of levels there lies 310 meV lower than the first, and the third 584 meV lower. The closest fit to one threefold level has a split-off energy of 338 meV. That doesn't count as a value, since levels so far apart may be unrelated, and fit by chance.", "Without the coupling, the conduction edge isn't a threefold level that lies clear of the other bands, so it gets no split-off energy.", "Spins at the valence edge: the band's two branches lie 22 meV apart. The edge lies 0.031 Å⁻¹ from Γ, where time reversal makes them meet, and 4.0 meV higher than the band there. Near Γ they part by 2αk, with a linear coefficient α of 0.56 eV Å along [1 0 1], 0.39 along [0 1 0], and next to nothing at right angles to both. The spins mix Rashba's pattern with Dresselhaus's. Their component along any one axis makes up at most 66% of their squared length, with each direction of k weighted by its splitting squared. By the same measure, Rashba's pattern makes up 34%.", "Spins at the conduction edge: the band's two branches lie 10 meV apart. The edge lies 0.010 Å⁻¹ from Γ, where time reversal makes them meet, and 1.7 meV lower than the band there. Near Γ they part by 2αk, with a linear coefficient α of 0.53 eV Å roughly along [1 0 2], 0.34 along [0 1 0], and next to nothing at right angles to both. The spins circle round the point at right angles to k, in Rashba's pattern. Their component along any one axis makes up at most 71% of their squared length, with each direction of k weighted by its splitting squared. By the same measure, Rashba's pattern makes up 93%."]}, "run_times": {"this_property": ["r²SCAN single point, 2 runs (8 atoms): 10 s (48 k-points) and 19 s (200 k-points) on 4 vCPUs (AMD EPYC).", "r²SCAN single point with band energies, 2 runs (8 atoms, 48 k-points): 12 s (bands at 5 k-points) and 28 s (bands at 116 k-points) on 4 vCPUs (AMD EPYC).", "r²SCAN+SOC single point with band energies (8 atoms, 48 k-points, with a search for the band edges over many further k-points): 27 s on 16 vCPUs (AMD EPYC).", "Together these used 12 vCPU-minutes."]}}